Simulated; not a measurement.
{"formula": "Ca6Si2O", "space_group": "Fm-3m", "property": "relaxed structure and formation energy", "method": {"name": "r²SCAN", "program": "dft", "known_error": "On alloys and other crystals with few anions or none in our tests, it missed measured formation enthalpies by 0.05 eV per atom and volumes by 1.5% on average. Its competing phases and elements may have used one too. Put on one zero, their energies agreed within 0.13 meV per atom in nine of ten, but about one magnetic run in fifty ended in another state."}, "notes": ["A learned potential took the relaxation's first steps, and DFT finished it. No distortion of lower symmetry was looked for, except any that an order of spins or orbitals brings, so the crystal may be unstable against one.", "The hull is built from a list of measured and predicted phases of these elements, in the same method. Most of those were relaxed by a learned potential and then loosely by DFT, which in a few left the potential's cell as it was.", "The formation energy is relative to fcc Ca, diamond Si and O₂ molecules."], "caution": "Some of these results are doubtful; see the notes after them.", "values": {"formation_energy_eV_per_atom": -1.003, "energy_above_hull_meV_per_atom": 89, "cohesive_energy_eV_per_atom": 3.74, "band_gap_eV": 0.46, "gap_is_direct": false, "least_direct_gap_eV": 0.52, "density_g_per_cm3": 2.39, "volume_Å3_per_atom": 24.11, "magnetic_order": "none", "dimensions_of_bonding": 3, "is_polar": false, "nearest_neighbours_Å": {"Ca–O": 2.35, "Ca–Si": 3.37}, "neighbours": {"Ca": "1 O at 2.35 Å, 4 Ca at 3.32 Å and 4 Si at 3.37 Å", "Si": "12 Ca at 3.37 Å [cuboctahedron]", "O": "6 Ca at 2.35 Å [OCa₆ octahedron]"}, "lowest_mixture_of_other_formulas": [{"formula": "Ca3SiO", "space_group": "Imma", "share_of_atoms": 0.556, "formation_energy_eV_per_atom": -1.64, "structure_is_from": "the Materials Project"}, {"formula": "Ca2Si", "space_group": "Pnma", "share_of_atoms": 0.333, "formation_energy_eV_per_atom": -0.544, "structure_is_from": "the Materials Project"}, {"formula": "Ca", "share_of_atoms": 0.111}], "energy_above_that_mixture_meV_per_atom": 89}, "structure": {"cell": {"a": 9.538}, "sites": [["Ca", "24e", 0.2462, 0, 0], ["Si", "8c", 0.25, 0.25, 0.25], ["O", "4a", 0, 0, 0]], "relaxed_in": "r²SCAN", "before_relaxation": {"source": "a calculated one from the Alexandria database", "space_group": "Fm-3m", "cell": {"a": 9.584}, "sites": [["Ca", "24e", 0.2466, 0, 0], ["Si", "8c", 0.25, 0.25, 0.25], ["O", "4a", 0, 0, 0]]}}, "notes_on_the_results": {"notes": ["With a gap as narrow as this crystal's, r²SCAN can put the wrong valley lowest, as it does in Ge.", "Another structure of this formula, one from Alexandria in space group P2_1/c, lies 22 meV per atom below the crystal. That structure has a formation energy of −1.025 eV per atom and 25.1 Å³ per atom, and is listed with 18 atoms in its primitive cell. On its own mesh of k-points, that structure's gap is 0.5 eV in r²SCAN (a full calculation, which looks between those k-points, may find it up to 1 eV narrower, or closed).", "No moments survive from a start with parallel spins.", "The band gap is indirect, from a point near k = (0.15, 0.15, 0.15) to Γ. At their nearest, the two edges' k-points lie 0.17 Å⁻¹ apart. The least direct gap lies at Γ. Here k is in the reciprocal axes of the conventional cell.", "In r²SCAN, a gap as narrow as this crystal's is often half the real one, or less."]}, "run_times": {"relaxation_and_ground_state": ["The learned potential PET-MAD, first guess at the structure, which DFT may not use (9 atoms): 9 s on 4 vCPUs (AMD EPYC).", "r²SCAN single point (9 atoms, 4×4×4 k-mesh, spin-polarised): 11 s on 4 vCPUs (AMD EPYC).", "r²SCAN relaxation, 2 runs (9 atoms): 9 s (5×5×5 k-mesh, 5 steps) and 9 s (6×6×6 k-mesh, 2 steps) on 4 vCPUs (AMD EPYC).", "r²SCAN single point with band energies, 3 runs (9 atoms, 5×5×5 k-mesh): from 5 s (bands at 7 k-points) to 8 s (bands at 30 k-points) on 4 vCPUs (AMD EPYC), summing to 20 s.", "Together these used 3.9 vCPU-minutes."]}}